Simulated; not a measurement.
{"material": "amorphous SiO₂/largely crystalline HfO₂ with an oxide layer of 50% Ag and 50% Dy", "family": "dipole layers between amorphous silica and largely crystalline hafnia", "design": {"dopant": "Ag", "codopant": "Dy", "share": 50}, "added_cations_1e14_per_cm2": {"Ag": 3.63, "Dy": 3.63}, "method": "Learned potentials made this structure. NEP89 quenched the two films, and PET-MAD relaxed them, and then, with every mass set to 25 u, melted the middle of the stack at 5000 K, held it at 3200 K for 4.5 ps, cooled it to 1400 K in 9 ps and then to 100 K, and relaxed it. r²SCAN in our DFT code at 500 eV (PAW, Γ point, dipole correction) then relaxed it for up to 12 steps, towards 0.12 eV/Å. Atoms tagged 0 stayed where the potentials put them, and those tagged 2 moved as one body. The undoped stacks' and crystalline oxides' values were calculated beforehand in our DFT code, with the same PAW files. A threshold shift is the vacuum step of a blank, which is the same stack with a layer of HfO₂, less this stack's. The learned potential is poor for open 4f shells, so it melted Y in place of Dy, and only the DFT relaxation tells the two apart. There Dy is trivalent, with its 4f electrons held in the core, so their levels are left out of the gap.", "check_against_measurements": "This method missed its check: for six elements, differences between mean shifts were 0.32 V off, where 0.25 was allowed and predicting no change gives 0.44. That supports a large change's direction, and not its size. The other quantities are unchecked. No measured shift was compared for Ag. Measured with Dy alone, in other stacks: about −0.25 V from a 1 nm cap, of which an unknown share reached the interface (Van Elshocht et al., Journal of Vacuum Science and Technology B 27, 209, 2009).", "limits": "There is no silicon channel, gate metal or fixed charge, and the layer was put at the interface by hand. The potentials have no explicit long-range electrostatics. PET-MAD's energies favour large dipoles more than r²SCAN's do, so it probably exaggerates differences between layers. The slab's free faces can set its gap. The melt's height is fixed by an assumed volume for each oxide, which the added thickness mostly repeats.", "note": "This is one small glass. Its step scatters from glass to glass by 0.6 to 1.2 V, depending on the layer, so only the mean of many is a prediction. A state's shares are as our DFT code divides it among the atoms, and another division would give other shares.", "caution": "Some of these results are doubtful; see the notes after them.", "zero_of_the_shifts": "The blank only adds HfO₂ to HfO₂, which should shift nothing, yet its vacuum step lies 0.26 ± 0.05 V from that of the stack with no layer, for an unknown cause. So the zero of these shifts is unsure by about that much, and those from the blank were mostly more negative than the measured ones.", "threshold_shift_of_all_cells_V": {"mean": -0.834, "standard_error": 0.084, "cells": 120, "mean_from_the_stack_with_no_layer": -0.566}, "r2SCAN": {"vacuum_step_hafnia_less_silica_eV": -0.419, "slab_gap_eV": 2.653, "highest_filled_state_shares": {"Si": 0.01, "O": 0.41, "Hf": 0.01, "Ag": 0.56, "Dy": 0.01}, "lowest_empty_state_shares": {"Si": 0.03, "O": 0.4, "Hf": 0.02, "Ag": 0.36, "Dy": 0.19}, "threshold_shift_V": -1.365, "largest_force_left_eV_per_angstrom": 0.026, "dopants": {"Ag": {"effective_coordination_number": 2.34, "oxygen_bond_angstrom": 2.191, "share_of_its_oxygens_on_Si": 0.44, "share_of_its_oxygens_on_Hf": 0.56}, "Dy": {"effective_coordination_number": 4.81, "oxygen_bond_angstrom": 2.246, "share_of_its_oxygens_on_Si": 0.59, "share_of_its_oxygens_on_Hf": 0.53}}, "Si_O_Si_bridges": 43, "oxygens_on_one_Si": 10, "O_O_bonds": 0}, "structure_from_the_learned_potentials": {"cell_angstrom": [10.5, 10.5, 29.0], "elements": "Si Si Si O O Si O Si O O O O O Si O Si O Si O O O Si O O Si O O O O O Si Si Si O Si Si O Si O O O O Si O Si O O O O O Si Si O O O Si Si O O O Si O O Si O O O O O O O O O O Hf O Hf Hf Hf O O Hf O O O O O O Hf Hf O Hf Hf O O Hf Hf O O Hf Hf Hf O O O Hf O Hf O Hf Hf O O O O O Hf O O Hf O O O O O O O O O O Hf O O O O O Hf O O Hf O O O Hf O Ag Ag Dy O Dy O Dy Ag O O Dy O Ag O O", "tags": "0111111110000101010111011111001000110011111001111100000000010000100101112111222211211221122121221212212121112212111211221111212112112221212222211111111111111111", "positions_angstrom": [[6.223, 4.49, 6.588], [6.308, 4.347, 9.69], [8.585, 2.786, 10.741], [2.979, 4.942, 11.07], [2.842, 8.804, 18.041], [9.143, 2.8, 13.869], [1.206, 4.947, 9.075], [6.431, 10.462, 12.321], [6.122, 1.566, 12.25], [4.187, 0.811, 5.937], [7.568, 8.087, 6.039], [6.368, 3.982, 8.115], [7.666, 4.291, 5.84], [3.472, 4.482, 12.553], [9.73, 7.758, 7.52], [4.857, 2.203, 11.438], [4.166, 2.169, 8.131], [5.139, 6.704, 13.524], [9.373, 4.705, 7.774], [6.682, 7.205, 13.38], [3.784, 2.856, 12.443], [3.996, 8.784, 11.754], [4.89, 8.663, 6.392], [7.707, 4.09, 10.424], [9.636, 5.526, 15.303], [5.988, 5.889, 10.037], [8.717, 2.574, 12.312], [6.946, 9.901, 10.855], [3.679, 10.112, 8.23], [10.27, 10.38, 7.247], [7.429, 0.064, 9.442], [9.988, 9.17, 8.261], [6.169, 7.696, 6.848], [6.127, 0.39, 8.412], [5.166, 7.125, 9.41], [2.362, 5.796, 9.845], [9.416, 6.224, 5.49], [9.2, 7.764, 5.985], [10.024, 3.247, 10.175], [1.557, 7.048, 10.485], [3.917, 7.528, 12.773], [7.609, 9.975, 13.31], [1.231, 8.62, 10.498], [8.571, 9.499, 8.938], [10.389, 3.931, 8.786], [4.798, 8.293, 10.44], [8.094, 1.494, 9.88], [5.279, 3.355, 10.408], [10.406, 8.883, 11.442], [8.255, 5.583, 16.224], [9.216, 4.729, 6.144], [3.746, 9.859, 6.61], [6.428, 7.874, 8.471], [5.076, 3.48, 5.982], [2.205, 9.547, 6.07], [0.645, 10.102, 5.914], [0.906, 2.618, 6.245], [0.977, 9.071, 8.881], [0.717, 1.18, 5.442], [3.684, 6.433, 8.991], [3.995, 2.358, 6.511], [5.842, 6.102, 6.549], [2.51, 2.918, 6.119], [4.596, 0.791, 8.893], [4.329, 0.986, 10.47], [0.59, 2.769, 7.865], [10.373, 3.712, 5.568], [2.522, 9.319, 11.276], [10.183, 8.895, 5.219], [6.031, 8.684, 17.982], [4.36, 4.285, 16.246], [4.928, 5.185, 12.948], [9.703, 4.599, 21.959], [6.12, 0.739, 18.169], [8.002, 4.808, 18.39], [9.701, 6.177, 18.346], [0.954, 0.464, 22.252], [6.203, 8.372, 23.349], [2.699, 3.125, 23.351], [6.203, 9.846, 21.96], [6.294, 3.592, 18.112], [9.626, 2.15, 19.559], [6.202, 1.873, 21.766], [0.92, 0.75, 19.892], [9.763, 9.074, 18.351], [4.451, 1.829, 23.724], [0.953, 1.834, 23.724], [4.423, 0.722, 20.163], [6.254, 2.152, 19.641], [9.702, 3.127, 23.351], [2.704, 9.849, 21.965], [9.759, 7.566, 19.716], [6.2, 3.124, 23.351], [9.565, 6.954, 14.406], [0.953, 7.082, 23.725], [9.706, 8.376, 23.353], [4.47, 9.982, 18.592], [2.703, 1.876, 21.766], [7.946, 9.349, 16.343], [4.452, 0.462, 22.251], [4.45, 5.71, 22.244], [7.844, 9.934, 18.378], [6.206, 7.122, 21.762], [4.471, 5.937, 20.017], [7.948, 1.829, 23.722], [1.142, 9.936, 18.276], [6.224, 6.117, 17.966], [2.619, 2.19, 19.64], [7.954, 7.079, 23.718], [0.952, 5.715, 22.248], [6.166, 7.322, 19.656], [0.949, 4.276, 23.778], [7.985, 3.291, 19.888], [0.86, 3.279, 19.865], [4.441, 3.203, 19.785], [4.451, 4.27, 23.772], [0.851, 4.804, 18.404], [1.09, 5.967, 20.078], [9.709, 1.878, 21.767], [2.703, 8.374, 23.351], [4.467, 8.504, 19.995], [4.813, 6.855, 15.124], [7.856, 8.478, 19.828], [7.937, 0.728, 20.112], [7.951, 4.271, 23.773], [0.565, 5.408, 16.132], [9.705, 9.848, 21.964], [7.811, 5.943, 20.095], [10.337, 1.712, 14.133], [6.202, 4.596, 21.959], [2.761, 7.336, 19.594], [9.164, 1.042, 17.886], [4.454, 7.077, 23.718], [2.701, 7.126, 21.764], [9.713, 7.128, 21.765], [2.873, 0.849, 18.06], [7.951, 5.711, 22.246], [1.104, 8.489, 19.846], [2.699, 4.598, 21.962], [7.952, 0.46, 22.251], [4.455, 9.519, 23.776], [7.951, 9.52, 23.777], [0.955, 9.524, 23.781], [4.476, 4.63, 18.323], [0.71, 10.208, 16.319], [0.116, 8.458, 15.441], [0.118, 0.144, 12.722], [6.778, 7.41, 16.172], [2.574, 3.622, 18.12], [2.844, 5.685, 15.62], [2.772, 6.086, 17.928], [8.568, 8.111, 12.765], [3.64, 2.187, 16.42], [4.942, 9.828, 12.565], [2.457, 4.819, 13.724], [9.201, 0.601, 15.767], [9.686, 3.647, 18.025], [6.203, 3.355, 15.493], [7.997, 2.32, 14.915], [9.529, 4.351, 14.166]]}, "structure_after_r2SCAN": {"cell_angstrom": [10.5, 10.5, 29.0], "elements": "Si Si Si O O Si O Si O O O O O Si O Si O Si O O O Si O O Si O O O O O Si Si Si O Si Si O Si O O O O Si O Si O O O O O Si Si O O O Si Si O O O Si O O Si O O O O O O O O O O Hf O Hf Hf Hf O O Hf O O O O O O Hf Hf O Hf Hf O O Hf Hf O O Hf Hf Hf O O O Hf O Hf O Hf Hf O O O O O Hf O O Hf O O O O O O O O O O Hf O O O O O Hf O O Hf O O O Hf O Ag Ag Dy O Dy O Dy Ag O O Dy O Ag O O", "tags": "0111111110000101010111011111001000110011111001111100000000010000100101112111222211211221122121221212212121112212111211221111212112112221212222211111111111111111", "positions_angstrom": [[6.223, 4.49, 6.588], [6.304, 4.329, 9.696], [8.582, 2.755, 10.644], [2.999, 4.832, 10.841], [2.441, 8.416, 17.693], [8.947, 2.573, 13.727], [1.173, 4.991, 8.971], [6.379, 10.436, 12.326], [6.003, 1.522, 12.333], [4.187, 0.811, 5.937], [7.568, 8.087, 6.039], [6.368, 3.982, 8.115], [7.666, 4.291, 5.84], [3.32, 4.404, 12.372], [9.73, 7.758, 7.52], [4.807, 2.161, 11.436], [4.166, 2.169, 8.131], [4.94, 6.59, 13.379], [9.373, 4.705, 7.774], [6.482, 7.114, 13.308], [3.635, 2.78, 12.335], [3.94, 8.76, 11.674], [4.89, 8.663, 6.392], [7.731, 4.103, 10.394], [9.356, 5.281, 15.039], [5.935, 5.867, 10.02], [8.605, 2.298, 12.153], [6.958, 9.975, 10.85], [3.679, 10.112, 8.23], [10.27, 10.38, 7.247], [7.434, 0.081, 9.41], [9.988, 9.17, 8.261], [6.169, 7.696, 6.848], [6.127, 0.39, 8.412], [5.144, 7.114, 9.365], [2.371, 5.793, 9.719], [9.416, 6.224, 5.49], [9.2, 7.764, 5.985], [10.044, 3.263, 10.184], [1.626, 7.031, 10.436], [3.784, 7.449, 12.593], [7.546, 9.902, 13.308], [1.208, 8.577, 10.479], [8.571, 9.499, 8.938], [10.389, 3.931, 8.786], [4.775, 8.307, 10.365], [8.108, 1.537, 9.684], [5.337, 3.283, 10.424], [10.351, 8.742, 11.389], [7.953, 5.295, 15.894], [9.216, 4.729, 6.144], [3.746, 9.859, 6.61], [6.428, 7.874, 8.471], [5.076, 3.48, 5.982], [2.205, 9.547, 6.07], [0.645, 10.102, 5.914], [0.906, 2.618, 6.245], [0.977, 9.071, 8.881], [0.717, 1.18, 5.442], [3.687, 6.446, 8.871], [3.995, 2.358, 6.511], [5.842, 6.102, 6.549], [2.51, 2.918, 6.119], [4.596, 0.791, 8.893], [4.317, 0.941, 10.461], [0.59, 2.769, 7.865], [10.373, 3.712, 5.568], [2.473, 9.336, 11.235], [10.183, 8.895, 5.219], [5.669, 8.308, 17.687], [3.953, 4.004, 15.924], [4.774, 5.078, 12.8], [9.304, 4.203, 21.63], [5.73, 0.355, 17.844], [7.619, 4.42, 18.084], [9.305, 5.784, 18.056], [0.555, 0.068, 21.923], [5.804, 7.976, 23.02], [2.3, 2.729, 23.022], [5.804, 9.45, 21.631], [5.898, 3.198, 17.779], [9.246, 1.779, 19.244], [5.803, 1.477, 21.437], [0.527, 0.376, 19.574], [9.391, 8.681, 18.023], [4.052, 1.433, 23.395], [0.553, 1.438, 23.395], [4.025, 0.332, 19.828], [5.86, 1.76, 19.312], [9.303, 2.731, 23.022], [2.305, 9.453, 21.636], [9.386, 7.184, 19.402], [5.8, 2.728, 23.022], [9.338, 6.692, 14.121], [0.553, 6.686, 23.396], [9.306, 7.98, 23.024], [4.078, 9.598, 18.258], [2.304, 1.48, 21.437], [7.592, 9.004, 16.056], [4.053, 0.066, 21.922], [4.051, 5.314, 21.915], [7.468, 9.557, 18.083], [5.806, 6.726, 21.433], [4.092, 5.553, 19.696], [7.549, 1.433, 23.393], [0.754, 9.569, 17.973], [5.876, 5.731, 17.651], [2.237, 1.806, 19.318], [7.554, 6.683, 23.389], [0.552, 5.319, 21.919], [5.784, 6.935, 19.34], [0.549, 3.88, 23.449], [7.594, 2.906, 19.551], [0.48, 2.907, 19.551], [4.055, 2.818, 19.47], [4.052, 3.874, 23.443], [0.478, 4.423, 18.095], [0.699, 5.598, 19.755], [9.309, 1.482, 21.438], [2.304, 7.978, 23.022], [4.073, 8.127, 19.661], [4.51, 6.685, 14.947], [7.484, 8.085, 19.512], [7.544, 0.347, 19.791], [7.552, 3.875, 23.444], [0.265, 5.166, 15.879], [9.306, 9.452, 21.635], [7.409, 5.546, 19.78], [10.136, 1.518, 14.069], [5.802, 4.2, 21.63], [2.374, 6.968, 19.286], [8.78, 0.667, 17.586], [4.055, 6.681, 23.389], [2.302, 6.73, 21.435], [9.314, 6.732, 21.436], [2.493, 0.478, 17.738], [7.552, 5.315, 21.918], [0.726, 8.127, 19.536], [2.3, 4.202, 21.634], [7.553, 0.064, 21.922], [4.055, 9.123, 23.447], [7.552, 9.124, 23.448], [0.556, 9.128, 23.452], [4.096, 4.247, 18.023], [0.349, 9.925, 16.016], [-0.126, 8.183, 15.12], [0.06, -0.049, 12.722], [6.499, 7.087, 15.926], [2.202, 3.233, 17.8], [2.544, 5.522, 15.39], [2.407, 5.705, 17.652], [8.407, 7.995, 12.658], [3.153, 1.862, 15.996], [4.913, 9.737, 12.532], [2.206, 4.785, 13.419], [8.805, 0.274, 15.468], [9.315, 3.271, 17.697], [5.835, 3.07, 15.191], [7.74, 2.124, 14.706], [9.314, 4.13, 13.891]]}, "notes_on_the_results": {"known_limit": "Where our DFT code holds a lanthanide's 4f shell in the core, it uses pslibrary's PAW files with an added f projector. That projector was set by agreement with VASP, so a repeat in VASP isn't wholly independent. "}, "run_times": ["melt and quench of 2 cells with the learned potential PET-MAD, 64 runs (160 atoms): 2,062 to 4,887 s each on 4 vCPUs (AMD EPYC, Intel Xeon).", "r²SCAN relaxation in our DFT code, 120 runs (160 atoms): 135 to 909 s each on 16 vCPUs (AMD EPYC, Intel Xeon).", "HSE06 single point in our DFT code, 3 runs (160 atoms): 547 to 818 s each on 16 vCPUs (AMD EPYC)."]}